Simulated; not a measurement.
{"formula": "Ac2CdN2Br2", "space_group": "C2/m", "property": "electric field gradients and quadrupole couplings", "method": {"name": "r²SCAN+rVV10", "program": "dft", "known_error": "In our tests on 74 crystals, 83 quadrupole couplings of various elements lay typically 10% from the measured ones, and within 25% four times in five, though small ones can be far off."}, "notes": ["The gradients are for atoms at rest. Vzz is the tensor's principal value of largest size. A coupling is the size of eQVzz/h, for the isotope's tabulated quadrupole moment Q (Stone, IAEA, INDC(NDS)-0833, 2021).", "We haven't compared a gradient at Ac with measurement, so the known error doesn't cover it.", "The values leave out spin–orbit coupling.", "The remaining notes are on the crystal's structure and ground state.", "The gap in r²SCAN+rVV10 is typically 20 to 30% too narrow, by our tests."], "caution": "Some of these results are doubtful; see the notes after them.", "structure": {"cell": {"a": 12.157, "b": 4.095, "c": 8.272, "beta": 121.5}, "sites": [["Cd", "2a", 0, 0, 0], ["Ac", "4i", 0.1954, 0, 0.7738], ["N", "4i", 0.1871, 0, 0.0665], ["Br", "4i", 0.4191, 0, 0.6276]], "relaxed_in": "r²SCAN+rVV10", "starting_structure": "a calculated one from the Alexandria database"}, "values": {"sites": {"Cd": {"Vzz_1e21_V_per_m2": -39.1, "asymmetry": 0.03}, "Ac": {"Vzz_1e21_V_per_m2": 32.0, "asymmetry": 0.65}, "N": {"Vzz_1e21_V_per_m2": 4.73, "asymmetry": 0.03, "isotope": "14N", "quadrupole_coupling_size_MHz": 2.34, "highest_NQR_line_MHz": 1.77}, "Br": {"Vzz_1e21_V_per_m2": 0.6, "asymmetry": 0.89, "Vzz_axis": "along b", "isotope": "79Br", "quadrupole_coupling_size_MHz": 4.51, "highest_NQR_line_MHz": 2.53}}}, "ground_state": {"method": "r²SCAN+rVV10", "program": "dft", "energy_above_hull_meV_per_atom": 12, "magnetic_order": "none"}, "notes_on_the_results": {"notes": ["By Löwdin's projections, Br's p orbital along the axis of Vzz holds 1.81 electrons, and the two across it 1.79 each on average. These counts move charge from anions to cations, so they compare only between sites with like neighbours, and to about 0.03 electron. In our tests an imbalance of under 0.2 electron followed the gradient poorly.", "Where the asymmetry is near 1, Vzz's sign and axis say little."]}, "run_times": {"this_property": ["r²SCAN+rVV10 single point with electric field gradients (7 atoms, 216 k-points): 31 s on 4 vCPUs (Intel Xeon).", "r²SCAN+rVV10 single point (7 atoms, 216 k-points): 44 s on 4 vCPUs (Intel Xeon).", "Together these used 5.0 vCPU-minutes."]}}